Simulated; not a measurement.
{"material": "amorphous Ta₇₀Si₁₂Zr₁₂Ti₆ oxide", "family": "optical oxide films and glasses", "design": {"base": "Ta", "second": "Si", "second_percent": 12, "third": "Ti", "third_percent": 6, "fourth": "Zr", "fourth_percent": 12}, "nominal_atomic_percent": {"O": 70.15, "Si": 3.58, "Ta": 20.9, "Ti": 1.79, "Zr": 3.58}, "method": "One cell of this glass, which learned potentials quenched from the melt and DFT then relaxed. One cell's values scatter about the glass's. Springs kept the hot anions from pairing. So fast a quench leaves more disorder than a real glass has, and the composition may really crystallise or unmix. VASP then calculated the cells in r²SCAN+rVV10 at one k-point, without spin. A cell counts as relaxed if no force is over 0.15 eV/Å. A learned potential proposes how the ions follow a strain or a field, and directions in which it slides are pinned. That can leave one cell's modulus a fifth too high. The moduli are Voigt's averages, an upper bound. Neighbours are counted within 1.32 times the cation's usual distance to its three nearest anions, and their means are over the cations. The mean bond length averages each kind of bond's median. The formation energy is from the elements' crystals and molecules, whose runs had their own cutoff and k-meshes, with no correction. The electrons' responses are plain r²SCAN's. The spectrum is of independent electrons on a finer mesh, with the empty bands raised by HSE06's shift. Tauc's line is fitted where α is 30,000 to 200,000 per cm, and no gap is given where it ends well below the cells' lowest transitions. The index is at 633 nm, from ε∞ in a finite field, with that spectrum's dispersion.", "check_against_measurements": {"summary": "Against measurements on dense films and bulk glasses of oxides and oxynitrides, this method's mean error, and its root-mean-square error in a change, were: density 1% low and 5% (45 cases); Young's modulus 18% low and 21% (29 cases); index 1% high and 3% (34 cases); dielectric constant κ 3% low and 37% (76 cases); Tauc gap 13% low and 23% (31 cases, and 1 with no value). Over amorphous materials of all sorts, they were 1% high and 2% for 50 bond lengths, and 1% high and 13% for 53 coordination numbers. No formation energy or thermal conductivity was compared.", "properties": {"density": {"bar": "met", "least_change_taken_as_resolved": "12%"}, "Young's modulus": {"bar": "missed, with an error in a change of 21% (23% among films), against a bar of 11% and 64% for predicting no change", "least_change_taken_as_resolved": "26%"}, "refractive index": {"bar": "missed, with an error in a change of 4.1% among films, against a bar of 3.5% and 19% for predicting no change", "least_change_taken_as_resolved": "7%"}, "dielectric constant κ": {"bar": "missed, with an error in a change of 37% (45% among films), against a bar of 15% and 90% for predicting no change", "least_change_taken_as_resolved": "57%"}, "Tauc gap": {"bar": "missed, with an error in a change of 23%, against a bar of 9% and 39% for predicting no change", "least_change_taken_as_resolved": "26%"}, "mean bond length": {"bar": "missed, with an error in a change of 2.7% among films, against a bar of 2% and 22% for predicting no change", "least_change_taken_as_resolved": "4%"}, "mean coordination number": {"bar": "missed, with an error in a change of 13% (15% among films), against a bar of 10% and 69% for predicting no change", "least_change_taken_as_resolved": "17%"}}}, "atoms_in_the_cell": {"O": 73, "Si": 3, "Ta": 22, "Ti": 2, "Zr": 4}, "density_g_per_cm3": 6.596, "youngs_modulus_gpa": 104.283, "mean_coordination": 5.677, "mean_bond_length_angstrom": 1.961, "formation_energy_ev_per_atom": -3.092, "bulk_modulus_gpa": 91.784, "shear_modulus_gpa": 39.783, "failures": [], "structure_from_the_learned_potential": {"cubic_cell_side_angstrom": 11.289, "positions_angstrom": {"O": [[1.636, 8.147, 6.659], [1.556, 1.742, 3.714], [6.48, 4.481, 1.351], [9.093, 6.158, 3.142], [5.624, 6.758, 10.342], [0.823, 1.997, 8.658], [4.565, 9.934, 4.384], [7.084, 6.72, 1.912], [0.541, 7.4, 4.083], [6.179, 2.588, 9.523], [10.258, 5.329, 0.988], [7.022, 2.744, 6.893], [5.242, 0.835, 11.236], [8.584, 3.292, 2.282], [4.286, 1.744, 2.447], [3.686, 9.041, 9.955], [1.966, 4.201, 10.233], [6.242, 3.972, 3.919], [8.025, 7.831, 5.53], [9.273, 4.488, 7.291], [10.522, 0.524, 10.115], [8.082, 6.196, 11.047], [9.391, 8.915, 3.667], [1.158, 10.269, 10.983], [3.595, 7.145, 8.032], [2.692, 0.126, 1.466], [3.861, 9.917, 7.146], [10.739, 1.878, 6.212], [5.558, 8.69, 0.822], [8.294, 3.796, 10.891], [6.214, 7.943, 7.802], [9.023, 2.016, 8.551], [8.716, 9.885, 7.753], [1.568, 10.501, 8.232], [6.262, 0.001, 8.926], [10.838, 10.463, 5.307], [7.318, 8.987, 9.881], [0.381, 10.314, 2.155], [5.391, 5.12, 6.846], [1.873, 10.342, 4.872], [7.869, 1.11, 10.849], [10.522, 1.443, 3.572], [1.07, 8.12, 9.169], [6.037, 6.655, 4.165], [8.633, 2.648, 4.882], [4.661, 4.658, 9.185], [4.337, 6.385, 1.543], [2.606, 1.187, 10.358], [8.282, 0.017, 4.723], [4.017, 4.282, 2.836], [2.017, 3.762, 7.158], [6.601, 1.259, 3.376], [4.236, 2.364, 7.499], [1.591, 5.909, 1.87], [7.06, 5.06, 8.805], [0.05, 4.239, 3.098], [10.497, 3.795, 9.687], [6.647, 10.186, 6.203], [2.025, 2.933, 1.301], [2.584, 8.808, 1.341], [8.976, 0.06, 2.142], [9.651, 7.077, 8.901], [10.477, 8.208, 6.358], [6.873, 9.32, 3.431], [4.89, 0.969, 5.152], [10.838, 7.914, 1.593], [3.593, 3.255, 5.143], [8.505, 8.879, 0.933], [10.594, 2.272, 0.821], [0.404, 5.576, 7.948], [4.356, 3.439, 0.209], [2.267, 1.22, 6.153], [2.891, 6.511, 10.807]], "Si": [[1.704, 10.18, 1.205], [2.992, 2.683, 6.523], [6.4, 1.086, 10.131]], "Ta": [[2.71, 8.822, 8.369], [8.504, 5.106, 1.482], [5.261, 6.328, 8.288], [7.091, 7.902, 0.079], [11.21, 7.338, 7.939], [8.929, 2.773, 6.805], [1.082, 0.34, 9.623], [8.544, 1.698, 3.291], [11.228, 6.361, 2.506], [3.532, 10.873, 5.598], [3.638, 1.621, 0.634], [6.924, 9.681, 8.147], [3.85, 7.894, 0.276], [9.485, 2.075, 10.473], [9.835, 9.668, 2.028], [0.471, 0.881, 5.044], [0.452, 2.647, 2.358], [6.35, 10.868, 4.418], [5.532, 5.437, 2.769], [7.663, 7.579, 3.752], [0.98, 3.862, 8.788], [4.882, 2.686, 3.899]], "Ti": [[0.678, 8.743, 5.258], [5.628, 3.503, 7.783]], "Zr": [[8.956, 9.649, 5.759], [8.992, 5.186, 9.303], [2.883, 4.868, 0.738], [6.119, 4.371, 10.625]]}}, "structure_relaxed_by_dft": {"cubic_cell_side_angstrom": 11.275, "positions_angstrom": {"O": [[1.62, 8.134, 6.662], [1.578, 1.755, 3.717], [6.485, 4.477, 1.354], [9.098, 6.147, 3.135], [5.611, 6.777, 10.318], [0.819, 1.981, 8.647], [4.558, 9.925, 4.38], [7.088, 6.709, 1.919], [0.537, 7.376, 4.084], [6.178, 2.605, 9.524], [10.252, 5.339, 0.96], [7.005, 2.708, 6.881], [5.225, 0.828, 11.216], [8.589, 3.287, 2.265], [4.288, 1.729, 2.446], [3.678, 9.04, 9.953], [1.974, 4.176, 10.212], [6.246, 3.984, 3.919], [8.017, 7.813, 5.526], [9.274, 4.474, 7.281], [10.488, 0.493, 10.095], [8.032, 6.162, 11.026], [9.38, 8.908, 3.652], [1.142, 10.257, 10.996], [3.589, 7.132, 8.006], [2.699, 0.126, 1.482], [3.879, 9.896, 7.156], [10.731, 1.872, 6.212], [5.548, 8.679, 0.847], [8.286, 3.789, 10.871], [6.214, 7.94, 7.796], [9.012, 2.008, 8.54], [8.709, 9.879, 7.738], [1.563, 10.478, 8.204], [6.254, 0.034, 8.897], [10.819, 10.448, 5.308], [7.294, 9.009, 9.883], [0.401, 10.298, 2.207], [5.384, 5.093, 6.822], [1.87, 10.326, 4.864], [7.855, 1.108, 10.845], [10.523, 1.434, 3.572], [1.065, 8.107, 9.181], [6.004, 6.681, 4.15], [8.639, 2.654, 4.866], [4.665, 4.665, 9.169], [4.338, 6.354, 1.512], [2.582, 1.178, 10.356], [8.271, 0.035, 4.705], [4.01, 4.269, 2.841], [1.986, 3.761, 7.127], [6.594, 1.29, 3.374], [4.213, 2.361, 7.52], [1.598, 5.894, 1.865], [7.06, 5.067, 8.781], [0.049, 4.24, 3.099], [10.482, 3.774, 9.692], [6.648, 10.183, 6.184], [2.041, 2.928, 1.299], [2.582, 8.788, 1.355], [8.971, 0.058, 2.132], [9.613, 7.093, 8.906], [10.454, 8.207, 6.346], [6.868, 9.319, 3.429], [4.887, 0.966, 5.159], [10.851, 7.911, 1.58], [3.599, 3.256, 5.151], [8.507, 8.841, 0.929], [10.602, 2.252, 0.819], [0.376, 5.58, 7.963], [4.371, 3.44, 0.206], [2.267, 1.214, 6.153], [2.879, 6.504, 10.775]], "Si": [[1.709, 10.168, 1.229], [2.984, 2.681, 6.519], [6.389, 1.097, 10.121]], "Ta": [[2.7, 8.805, 8.359], [8.497, 5.098, 1.481], [5.261, 6.322, 8.254], [7.068, 7.895, 0.076], [11.178, 7.348, 7.943], [8.92, 2.761, 6.79], [1.064, 0.319, 9.608], [8.546, 1.681, 3.274], [11.217, 6.344, 2.497], [3.522, 10.856, 5.607], [3.625, 1.625, 0.63], [6.911, 9.689, 8.14], [3.843, 7.889, 0.271], [9.478, 2.067, 10.463], [9.842, 9.646, 2.007], [0.481, 0.875, 5.039], [0.467, 2.64, 2.363], [6.327, 10.875, 4.408], [5.525, 5.433, 2.774], [7.654, 7.58, 3.741], [0.968, 3.853, 8.773], [4.879, 2.689, 3.888]], "Ti": [[0.672, 8.728, 5.247], [5.621, 3.488, 7.774]], "Zr": [[8.935, 9.641, 5.746], [8.993, 5.185, 9.292], [2.883, 4.862, 0.718], [6.125, 4.395, 10.614]]}}, "run_times": ["melt and quench on the learned potential PET-MAD-S 1.6 (with VASP's single points, to correct its pressure), 6 runs (97 to 104 atoms): 3,702 to 4,556 s each on 4 vCPUs (Intel Xeon).", "r²SCAN+rVV10 relaxation in VASP, 6 runs (97 to 104 atoms): 360 to 1,018 s each on 16 vCPUs (AMD EPYC, Intel Xeon).", "r²SCAN response to a field in VASP, 4 runs (97 to 104 atoms): 1,756 to 3,947 s each on 16 vCPUs (AMD EPYC, Intel Xeon).", "r²SCAN+rVV10 force constants in VASP, 4 runs (97 to 104 atoms): 629 to 714 s each on 16 vCPUs (AMD EPYC, Intel Xeon).", "r²SCAN+rVV10 elastic constants in VASP, 6 runs (97 to 104 atoms): 946 to 1,666 s each on 16 vCPUs (AMD EPYC, Intel Xeon).", "HSE06 levels in VASP, 4 runs (97 to 104 atoms): 217 to 333 s each on 16 vCPUs (AMD EPYC, Intel Xeon).", "r²SCAN optical spectrum in VASP, 4 runs (97 to 104 atoms): 917 to 960 s each on 16 vCPUs (AMD EPYC, Intel Xeon).", "r²SCAN response to a field in VASP (again, by damped steps, as the Born charges had missed their sum rule), 2 runs (101 to 104 atoms): 3,770 to 6,180 s each on 16 vCPUs (AMD EPYC)."]}